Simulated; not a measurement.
{"material": "amorphous SiO₂/largely crystalline HfO₂ with an oxide layer of 75% B and 25% Li", "family": "dipole layers between amorphous silica and largely crystalline hafnia", "design": {"dopant": "Li", "codopant": "B", "share": 75}, "added_cations_1e14_per_cm2": {"B": 5.44, "Li": 1.81}, "method": "Learned potentials made this structure. NEP89 quenched the two films, and PET-MAD relaxed them, and then, with every mass set to 25 u, melted the middle of the stack at 5000 K, held it at 3200 K for 4.5 ps, cooled it to 1400 K in 9 ps and then to 100 K, and relaxed it. r²SCAN at 500 eV (PAW, Γ point, dipole correction) then relaxed it for up to 12 steps, towards 0.12 eV/Å. Atoms tagged 0 stayed where the potentials put them, and those tagged 2 moved as one body. The undoped stacks' and crystalline oxides' values were calculated beforehand in the DFT code, with the same PAW files. A threshold shift is the vacuum step of a blank, which is the same stack with a layer of HfO₂, less this stack's.", "check_against_measurements": "This method missed its check: for six elements, differences between mean shifts were 0.32 V off, where 0.25 was allowed and predicting no change gives 0.44. That supports a large change's direction, and not its size. The other quantities are unchecked. No measured shift was compared for B. No measured shift was compared for Li.", "limits": "There is no silicon channel, gate metal or fixed charge, and the layer was put at the interface by hand. The potentials have no explicit long-range electrostatics. PET-MAD's energies favour large dipoles more than r²SCAN's do, so it probably exaggerates differences between layers. The slab's free faces can set its gap. The melt's height is fixed by an assumed volume for each oxide, which the added thickness mostly repeats.", "note": "This is one small glass. Its step scatters from glass to glass by 0.6 to 1.2 V, depending on the layer, so only the mean of many is a prediction. A state's shares are as the DFT code divides it among the atoms, and another division would give other shares.", "zero_of_the_shifts": "The blank only adds HfO₂ to HfO₂, which should shift nothing, yet its vacuum step lies 0.26 ± 0.05 V from that of the stack with no layer, for an unknown cause. So the zero of these shifts is unsure by about that much, and those from the blank were mostly more negative than the measured ones.", "threshold_shift_of_all_cells_V": {"mean": -0.619, "standard_error": 0.096, "cells": 128, "mean_from_the_stack_with_no_layer": -0.355}, "r2SCAN": {"vacuum_step_hafnia_less_silica_eV": -1.225, "slab_gap_eV": 3.634, "highest_filled_state_shares": {"O": 0.92, "Si": 0.05, "Hf": 0.0, "B": 0.0, "Li": 0.02}, "lowest_empty_state_shares": {"O": 0.4, "Si": 0.0, "Hf": 0.58, "B": 0.02, "Li": 0.0}, "threshold_shift_V": -0.141, "largest_force_left_eV_per_angstrom": 0.111, "dopants": {"B": {"effective_coordination_number": 2.94, "oxygen_bond_angstrom": 1.372, "share_of_its_oxygens_on_Si": 0.29, "share_of_its_oxygens_on_Hf": 0.76}, "Li": {"effective_coordination_number": 3.54, "oxygen_bond_angstrom": 1.975, "share_of_its_oxygens_on_Si": 0.38, "share_of_its_oxygens_on_Hf": 0.62}}, "Si_O_Si_bridges": 43, "oxygens_on_one_Si": 10, "O_O_bonds": 0}, "structure_from_the_learned_potentials": {"cell_angstrom": [10.5, 10.5, 28.0], "elements": "O O O O O Si Si O Si Si Si Si O O O O O O Si O O O Si O Si Si O Si Si O O O O O O Si O O O O Si O O O O Si Si Si O O O Si Si Si O O O O O O O Si O O O Si O O Si Si O O Hf O O O Hf Hf O O O O Hf O O Hf O O Hf O Hf O O O Hf O O O O O Hf Hf O O O O O O O Hf O O O O O O O Hf Hf Hf Hf O O O O O Hf O O Hf Hf O O Hf Hf O O Hf Hf O Hf Hf O O O O B O O Li B B B O B O O Li B O O O", "tags": "000111011101001011000011101100111010001100010100101011000010011110001111122112112121112111222211122221122222211211121122211122222212112112111221111111111111111111", "positions_angstrom": [[0.65, 7.372, 8.519], [7.923, 1.244, 8.748], [8.606, 9.774, 5.735], [0.668, 1.392, 11.04], [2.729, 10.172, 10.952], [7.77, 6.395, 9.963], [7.054, 9.508, 6.177], [6.248, 5.97, 10.506], [8.104, 2.816, 9.083], [5.77, 4.399, 10.691], [3.577, 5.791, 7.11], [3.704, 9.824, 12.197], [9.646, 9.429, 8.042], [1.666, 3.479, 5.183], [8.887, 7.602, 10.016], [0.365, 2.667, 7.281], [10.38, 3.81, 12.047], [2.434, 5.573, 11.375], [6.63, 6.561, 6.913], [2.725, 1.775, 6.804], [2.504, 6.864, 6.51], [7.392, 6.573, 8.357], [1.425, 3.032, 14.656], [9.506, 2.988, 9.823], [6.391, 2.698, 12.961], [6.426, 0.661, 8.485], [5.709, 0.459, 9.885], [8.897, 4.433, 12.327], [10.016, 9.482, 6.474], [9.395, 3.806, 5.41], [6.835, 3.416, 9.93], [8.557, 5.328, 10.998], [7.846, 9.944, 11.366], [0.58, 0.2, 6.291], [6.189, 1.308, 12.248], [1.262, 1.297, 7.294], [8.175, 3.65, 7.723], [7.003, 2.709, 5.484], [7.964, 3.146, 12.781], [4.286, 4.127, 10.13], [0.353, 3.848, 6.134], [1.536, 0.612, 8.723], [5.041, 6.431, 7.201], [5.203, 9.417, 11.802], [3.737, 4.37, 6.364], [2.19, 5.698, 12.99], [5.783, 1.675, 5.793], [3.136, 2.977, 5.799], [8.793, 5.316, 13.712], [4.432, 2.27, 5.066], [1.33, 2.466, 17.948], [7.929, 3.869, 6.136], [2.792, 4.735, 10.004], [1.343, 0.134, 10.26], [6.676, 9.743, 7.75], [6.801, 7.912, 6.008], [5.627, 1.62, 7.427], [6.175, 0.134, 5.351], [3.63, 6.247, 13.643], [0.434, 5.36, 6.751], [0.163, 8.031, 6.058], [10.073, 8.403, 9.231], [0.312, 9.356, 10.346], [5.639, 3.961, 12.258], [2.742, 2.638, 15.588], [0.928, 6.899, 6.964], [2.892, 5.455, 8.541], [7.207, 5.324, 6.026], [6.389, 10.472, 11.32], [0.33, 2.949, 10.726], [1.617, 3.604, 9.982], [3.133, 8.502, 13.045], [5.243, 0.512, 18.543], [1.586, 0.293, 20.921], [10.331, 8.398, 22.931], [7.297, 8.504, 15.569], [1.177, 8.369, 14.603], [3.334, 1.71, 21.405], [6.904, 6.645, 19.342], [10.241, 1.441, 19.408], [6.835, 0.34, 22.876], [10.06, 9.915, 17.936], [10.332, 6.958, 21.408], [1.14, 1.741, 13.736], [5.2, 6.828, 17.151], [8.595, 5.564, 18.757], [5.082, 8.073, 21.118], [3.328, 1.263, 18.971], [1.31, 0.429, 18.774], [4.657, 9.045, 18.584], [5.083, 9.546, 22.506], [8.594, 5.544, 20.922], [3.333, 0.341, 22.878], [8.58, 8.07, 21.12], [8.561, 0.78, 18.517], [6.916, 4.398, 18.066], [9.908, 8.69, 15.18], [6.829, 8.399, 22.934], [5.083, 2.824, 21.114], [6.834, 5.589, 22.877], [5.083, 4.296, 22.505], [1.499, 6.727, 18.193], [4.727, 7.991, 14.737], [10.336, 5.59, 22.881], [3.333, 5.591, 22.879], [3.334, 8.4, 22.932], [8.594, 0.293, 20.922], [1.585, 5.543, 20.922], [10.335, 0.338, 22.879], [8.833, 8.549, 16.749], [4.627, 10.337, 16.412], [8.584, 2.822, 21.119], [3.381, 7.078, 19.124], [5.055, 2.093, 17.156], [2.23, 9.026, 18.585], [1.582, 8.071, 21.121], [9.932, 4.018, 18.4], [3.988, 1.103, 15.067], [3.332, 6.961, 21.407], [6.831, 6.96, 21.408], [1.584, 9.546, 22.507], [8.819, 6.65, 17.15], [8.341, 3.826, 15.621], [10.332, 6.803, 19.235], [5.088, 0.297, 20.921], [10.335, 3.149, 22.929], [8.584, 9.545, 22.507], [6.832, 3.15, 22.93], [1.586, 2.821, 21.118], [1.586, 4.295, 22.506], [5.623, 8.568, 16.454], [3.336, 3.149, 22.931], [1.57, 7.437, 16.401], [3.302, 3.175, 17.704], [6.832, 1.712, 21.406], [4.559, 4.502, 16.647], [3.884, 4.2, 19.166], [8.587, 4.295, 22.506], [5.279, 5.579, 18.674], [7.183, 9.879, 17.803], [6.262, 3.58, 16.318], [10.335, 1.708, 21.405], [5.084, 5.546, 20.92], [5.775, 2.449, 14.509], [6.815, 1.553, 19.256], [0.715, 9.952, 13.257], [3.921, 7.593, 13.762], [1.902, 4.296, 13.784], [3.787, 0.578, 13.219], [4.895, 5.956, 15.328], [1.289, 0.405, 14.011], [9.326, 2.919, 16.042], [3.462, 8.465, 18.773], [1.071, 6.769, 13.413], [7.966, 4.887, 14.711], [6.672, 5.16, 14.954], [1.625, 4.73, 17.72], [9.539, 9.912, 11.999], [0.689, 3.723, 18.06], [8.835, 1.924, 16.832], [2.069, 10.454, 15.107], [0.094, 3.172, 15.589]]}, "structure_after_r2SCAN": {"cell_angstrom": [10.5, 10.5, 28.0], "elements": "O O O O O Si Si O Si Si Si Si O O O O O O Si O O O Si O Si Si O Si Si O O O O O O Si O O O O Si O O O O Si Si Si O O O Si Si Si O O O O O O O Si O O O Si O O Si Si O O Hf O O O Hf Hf O O O O Hf O O Hf O O Hf O Hf O O O Hf O O O O O Hf Hf O O O O O O O Hf O O O O O O O Hf Hf Hf Hf O O O O O Hf O O Hf Hf O O Hf Hf O O Hf Hf O Hf Hf O O O O B O O Li B B B O B O O Li B O O O", "tags": "000111011101001011000011101100111010001100010100101011000010011110001111122112112121112111222211122221122222211211121122211122222212112112111221111111111111111111", "positions_angstrom": [[0.65, 7.372, 8.519], [7.923, 1.244, 8.748], [8.606, 9.774, 5.735], [0.743, 1.419, 11.028], [2.86, 10.248, 10.832], [7.832, 6.43, 9.926], [7.054, 9.508, 6.177], [6.354, 5.992, 10.551], [8.163, 2.808, 9.076], [5.851, 4.427, 10.653], [3.577, 5.791, 7.11], [3.854, 10.028, 12.084], [9.646, 9.429, 8.042], [1.666, 3.479, 5.183], [8.895, 7.67, 9.996], [0.365, 2.667, 7.281], [10.518, 3.893, 11.974], [2.599, 5.708, 11.277], [6.63, 6.561, 6.913], [2.725, 1.775, 6.804], [2.504, 6.864, 6.51], [7.392, 6.573, 8.357], [1.631, 3.296, 14.51], [9.585, 2.955, 9.79], [6.584, 2.799, 12.887], [6.426, 0.661, 8.485], [5.765, 0.524, 9.918], [9.06, 4.57, 12.199], [10.016, 9.482, 6.474], [9.395, 3.806, 5.41], [6.923, 3.426, 9.944], [8.714, 5.338, 10.81], [7.998, 9.965, 11.267], [0.58, 0.2, 6.291], [6.488, 1.354, 12.264], [1.262, 1.297, 7.294], [8.175, 3.65, 7.723], [7.003, 2.709, 5.484], [8.116, 3.33, 12.72], [4.387, 4.163, 10.053], [0.353, 3.848, 6.134], [1.536, 0.612, 8.723], [5.041, 6.431, 7.201], [5.352, 9.518, 11.807], [3.737, 4.37, 6.364], [2.394, 5.943, 12.874], [5.783, 1.675, 5.793], [3.136, 2.977, 5.799], [8.97, 5.576, 13.484], [4.432, 2.27, 5.066], [1.568, 2.862, 17.703], [7.929, 3.869, 6.136], [2.884, 4.752, 9.987], [1.404, 0.153, 10.261], [6.676, 9.743, 7.75], [6.801, 7.912, 6.008], [5.627, 1.62, 7.427], [6.175, 0.134, 5.351], [3.842, 6.509, 13.498], [0.434, 5.36, 6.751], [0.163, 8.031, 6.058], [10.11, 8.434, 9.238], [0.396, 9.358, 10.347], [5.695, 3.964, 12.201], [2.964, 2.937, 15.426], [0.928, 6.899, 6.964], [2.892, 5.455, 8.541], [7.207, 5.324, 6.026], [6.557, 10.532, 11.302], [0.418, 2.967, 10.687], [1.73, 3.609, 9.99], [3.273, 8.754, 12.984], [5.506, 0.916, 18.338], [1.845, 0.774, 20.655], [10.589, 8.879, 22.665], [7.568, 8.972, 15.342], [1.433, 8.619, 14.446], [3.592, 2.191, 21.138], [7.16, 7.097, 19.08], [10.491, 1.866, 19.152], [7.094, 0.821, 22.61], [10.316, 10.316, 17.704], [10.59, 7.439, 21.142], [1.362, 1.997, 13.608], [5.462, 7.22, 16.916], [8.825, 5.968, 18.502], [5.341, 8.554, 20.851], [3.57, 1.695, 18.762], [1.552, 0.851, 18.525], [4.906, 9.452, 18.313], [5.342, 10.027, 22.24], [8.853, 6.025, 20.656], [3.592, 0.821, 22.611], [8.838, 8.551, 20.854], [8.805, 1.147, 18.335], [7.146, 4.798, 17.881], [10.163, 9.008, 14.986], [7.088, 8.88, 22.668], [5.341, 3.305, 20.848], [7.093, 6.07, 22.61], [5.342, 4.776, 22.239], [1.761, 7.069, 18.028], [4.999, 8.283, 14.533], [10.594, 6.07, 22.615], [3.592, 6.072, 22.613], [3.592, 8.881, 22.666], [8.853, 0.774, 20.656], [1.844, 6.024, 20.656], [10.594, 0.819, 22.613], [9.084, 8.934, 16.546], [4.926, 10.734, 16.17], [8.842, 3.302, 20.853], [3.641, 7.518, 18.888], [5.296, 2.485, 17.017], [2.484, 9.466, 18.333], [1.841, 8.552, 20.855], [10.164, 4.418, 18.144], [4.186, 1.418, 14.843], [3.59, 7.442, 21.14], [7.089, 7.441, 21.142], [1.842, 10.026, 22.241], [9.021, 7.018, 16.882], [8.572, 4.216, 15.473], [10.551, 7.255, 18.969], [5.346, 0.778, 20.655], [10.594, 3.63, 22.662], [8.842, 10.025, 22.24], [7.09, 3.631, 22.664], [1.844, 3.302, 20.851], [1.844, 4.776, 22.24], [5.892, 8.961, 16.225], [3.594, 3.63, 22.665], [1.867, 7.769, 16.243], [3.547, 3.579, 17.514], [7.091, 2.192, 21.14], [4.807, 4.864, 16.433], [4.079, 4.672, 18.947], [8.845, 4.776, 22.24], [5.526, 6.002, 18.446], [7.422, 10.252, 17.636], [6.504, 3.914, 16.163], [10.593, 2.189, 21.139], [5.343, 6.027, 20.654], [5.998, 2.64, 14.433], [7.076, 1.987, 19.014], [0.953, 10.204, 13.11], [4.128, 7.852, 13.635], [2.106, 4.55, 13.647], [3.941, 0.863, 12.996], [5.175, 6.306, 15.153], [1.512, 0.658, 13.87], [9.527, 3.27, 15.86], [3.704, 8.894, 18.5], [1.269, 7.008, 13.276], [8.161, 5.208, 14.518], [6.867, 5.469, 14.747], [1.852, 5.114, 17.469], [9.651, 9.955, 12.02], [0.92, 4.112, 17.801], [9.012, 2.275, 16.625], [2.304, 10.722, 14.959], [0.298, 3.488, 15.406]]}, "run_times": ["melt and quench of 2 cells with the learned potential PET-MAD, 64 runs (162 atoms): 2,270 to 5,914 s each on 4 vCPUs (AMD EPYC, Intel Xeon).", "r²SCAN relaxation, 128 runs (162 atoms): 100 to 643 s each on 16 vCPUs (AMD EPYC, Intel Xeon).", "HSE06 single point, 4 runs (162 atoms): 391 to 588 s each on 16 vCPUs (AMD EPYC)."]}